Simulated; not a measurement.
{"formula": "CuAlTe2", "space_group": "I-42d", "property": "Bader charges", "method": {"name": "r²SCAN+rVV10, with Bader's analysis of the density", "program": "our DFT code", "known_error": "In our tests on over 100 crystals, our DFT code's and VASP's mean charges of an element differed by 0.01 e in the median, and by about 0.3 e at most, in perchlorates, where our DFT code's match a calculation with all the electrons."}, "notes": ["A Bader charge is not an oxidation state: in a salt it's usually smaller, and in an alloy it also counts how the atoms share the space.", "Our own script averages the atoms' charges, and gives any maximum of the density on a bond between two like atoms of a non-metal or metalloid to those atoms.", "The values leave out spin–orbit coupling.", "The remaining notes are on the crystal's structure and ground state.", "r²SCAN+rVV10 puts Cu's and Ag's filled d levels too high, so such a compound's gap is typically 0.6 to 1.1 eV too narrow, and can close.", "With spin–orbit coupling a gap in r²SCAN+rVV10 is usually too narrow, so it needn't be nearer the real one than the gap without."], "values": {"mean_charges_e": {"Cu": 0.21, "Al": 1.97, "Te": -1.09}, "mean_basin_volumes_Å3": {"Cu": 16.9, "Al": 8.6, "Te": 41.3}}, "structure": {"cell": {"a": 6.015, "c": 11.953}, "sites": [["Cu", "4a", 0, 0, 0], ["Al", "4b", 0, 0, 0.5], ["Te", "8d", 0.2408, 0.25, 0.125]], "relaxed_in": "r²SCAN+rVV10", "starting_structure": "a calculated one from the Materials Project"}, "ground_state": {"method": "r²SCAN+rVV10", "program": "our DFT code", "energy_above_hull_meV_per_atom": 0, "magnetic_order": "none"}, "run_times": {"this_property": ["Our DFT code, r²SCAN+rVV10 single point with Bader charges (8 atoms, 200 k-points): 24 s on 4 vCPUs (AMD EPYC)."]}}